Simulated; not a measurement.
{"formula": "Rb2EuMgSb2", "space_group": "P-4m2", "property": "Mössbauer parameters", "of": {"nucleus": "151Eu"}, "method": {"name": "r²SCAN+rVV10", "program": "dft", "known_error": "In our tests its isomer shifts missed 26 measured ones by 1.3 mm/s on average, of a range of 14."}, "notes": ["The parameters are for atoms at rest. Velocities are for the γ ray of 21.54 keV. The coupling is eQVzz, for the ground level's tabulated quadrupole moment Q of +903 mb (Stone, IAEA, INDC(NDS)-0833, 2021).", "The isomer shift is against EuF₃, from the density at the nucleus by a straight line that is fitted to the measured shifts of 26 sites. It spreads the shifts of Eu(II) about half as widely again as they are measured. For Eu(III) it has held only in oxides and a fluoride. Beside Cl and Br, r²SCAN left that ion partly divalent, and its shift 4 mm/s too low. We haven't compared this nucleus's calculated couplings with measured ones.", "Spin–orbit coupling is left out, which can move the gradients at and beside Eu and Sb. In our tests it moved some heavy elements' by next to nothing, and Bi's in Bi₂Se₃ by over half.", "The gradients are those of the magnetic state, whose order, uneven filling of the orbitals or slight distortion can give a site a gradient or an asymmetry that the structure's symmetry forbids.", "The remaining notes are on the crystal's structure and ground state.", "r²SCAN can make the volume of a compound of divalent Eu 5% too small.", "r²SCAN puts europium's filled 4f states too high, so the real gap may be much wider than r²SCAN's.", "The ground state's two gaps alone don't show whether spin–orbit coupling has inverted the bands.", "With spin–orbit coupling a gap in r²SCAN+rVV10 is usually too narrow, unless the bands are inverted, so it needn't be nearer the real one than the gap without.", "r²SCAN+rVV10 can choose the wrong magnetic order, or give one to a crystal that really has none."], "values": {"sites": {"Eu": {"isomer_shift_mm_per_s": -8.8, "quadrupole_coupling_mm_per_s": 3.49, "Vzz_1e21_V_per_m2": 2.78, "asymmetry": 0, "Vzz_axis": "along c"}}}, "structure": {"cell": {"a": 5.161, "c": 8.558}, "sites": [["Rb", "2g", 0, 0.5, 0.3595], ["Eu", "1a", 0, 0, 0], ["Mg", "1b", 0.5, 0.5, 0], ["Sb", "2g", 0, 0.5, 0.7981]], "relaxed_in": "r²SCAN+rVV10", "starting_structure": "a calculated one from the Open Quantum Materials Database"}, "ground_state": {"method": "r²SCAN+rVV10", "program": "dft", "energy_above_hull_meV_per_atom": 19, "magnetic_order": "antiferromagnetic"}, "notes_on_the_results": {"notes": ["No hyperfine field is given, since in our tests at Eu and Gd its contact part was 3 to 8 times the whole measured field."]}, "run_times": {"this_property": ["r²SCAN+rVV10 single point with electric field gradients (12 atoms, 96 k-points, spin-polarised): 16 s on 16 vCPUs (AMD EPYC)."]}}